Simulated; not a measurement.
{"formula": "TaOI2Cl", "space_group": "C2/m", "property": "band gap", "method": {"name": "HSE06, without phonons or spin–orbit coupling, but for the values that name the coupling", "program": "dft", "known_error": "We have no test on such crystals, and in our tests on other compounds of early transition metals HSE06 was usually wider than the measured gap, mostly an edge of absorption, by 0.4 to 1.0 eV."}, "notes": ["HSE06's band edges were sought on its k-mesh, at points where the ground state's bands lie at or near their edges, and where its own levels pointed to a narrower gap. So a place that symmetry doesn't fix is usually taken from those bands, and is only rough.", "The change that spin–orbit coupling makes to the gap is from HSE06 made self-consistent with it.", "Coordinates of k are in the reciprocal axes of the conventional cell."], "structure": {"cell": {"a": 13.842, "b": 3.843, "c": 11.9, "beta": 116.6}, "sites": [["Ta", "4i", 0.1236, 0, 0.1997], ["O", "4i", 0.3862, 0, 0.8132], ["I", "4i", 0.0972, 0, 0.4071], ["I", "4i", 0.11, 0, 0.9489], ["Cl", "4i", 0.308, 0, 0.2789]], "relaxed_in": "r²SCAN+rVV10", "starting_structure": "a calculated one, made by putting other elements into a structure from the Materials Project or the Crystallography Open Database and relaxing it with the learned potential PET-OMat"}, "values": {"band_gap_eV": 1.89, "gap_type": "indirect", "valence_top_at": "zone-boundary point k = (1, 0, 0)", "conduction_bottom_at": "near k = (1, 0.13, 0)", "least_direct_gap_eV": 1.94, "least_direct_gap_at": "zone-boundary point k = (1, 0, 0)", "band_gap_with_spin_orbit_eV": 1.81, "gap_type_with_spin_orbit": "indirect, but nearly direct", "least_direct_gap_with_spin_orbit_eV": 1.83}, "ground_state": {"method": "r²SCAN+rVV10", "program": "dft", "energy_above_hull_meV_per_atom": 11, "band_gap_eV": 1.3, "band_gap_with_spin_orbit_eV": 1.24, "magnetic_order": "none"}, "notes_on_the_results": {"notes": ["At their nearest, the two edges' k-points lie 0.22 Å⁻¹ apart."]}, "run_times": {"this_property": ["HSE06 single point with band energies, 2 runs (10 atoms): 14 s (24 k-points, bands at 1 k-point) and 51 s (54 k-points, bands at 5 k-points) on 16 vCPUs (Intel Xeon).", "HSE06+SOC single point with band energies (10 atoms, 24 k-points, bands at 1 k-point): 2.9 min on 16 vCPUs (Intel Xeon).", "Together these used 64 vCPU-minutes."]}}